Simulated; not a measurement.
{"material": "amorphous Y₀.₆Al₀.₄O₁.₅ on 4H-SiC", "family": "amorphous insulators on GaN and silicon carbide", "design": {"channel": "4H-SiC", "host": "Y", "guest": "Al", "share": 0.4, "nitrogen": 0}, "what": "one periodic stack of amorphous Y₀.₆Al₀.₄O₁.₅ and 4H-SiC(0001), with two interfaces", "formula": "Al16Y24C120H24O72Si120", "method": "Quenched from the melt with the learned potential PET-MAD, and partly relaxed in r²SCAN with the channel's inner planes held. The barriers use this stack's line-up, HSE06 edges for the channel, and dielectric-dependent PBE0 edges for the vibrating glass. The channel is two mirrored halves, whose backs are capped with hydrogen and face each other across a gap.", "check_against_measurements": {"summary": "Barriers for holes were compared with 18 photoemission values from three groups, mostly of simple oxides on GaN. A change of insulator within one group's values was 0.63 eV off, against 1.03 eV for predicting no change, but among the metal oxides alone it was hardly better than predicting no change. Barriers for electrons failed the same check (1.6 eV off, no better than no change), and oxynitrides, the interface's own dipole and the other properties are unchecked.", "properties": {"barrier for holes": {"bar": "missed, with an error in a change of 0.63 eV, where 0.5 was allowed and predicting no change gives 1.03", "least_change_taken_as_resolved": "0.65 eV"}}, "failed": {"barrier for electrons": "an error in a change of 1.63 eV, against a bar of 0.50 and 1.60 for predicting no change"}}, "known_limit": "Against 12 measured cases on GaN and SiC, ten of this method's conduction edges were within about 0.8 eV, as often high as low. MgO's was about 3 eV too low, and that of an oxide of Al and Ti 1.5 eV too high. So a change in the barrier for electrons between insulators was no better than predicting none.", "caveats": ["By our own rule, a cell is partly crystallised if its cations' strongest Bragg peak is over half a perfect crystal's. Glassy ones have 0.15 to 0.4 of it, and some lie between.", "The hybrid's gaps of these glasses can miss those of real films by about 2 eV either way. Silica's is 9.9 eV against a measured 8.9 (Afanas'ev and Stesmans, 2000), and MgO's barriers on GaN are 2.3 eV for holes and 0.1 for electrons, against a measured 1.2 and 2.8 (Supardan and colleagues, 2019)."], "quench_ps": 13.8, "partly_crystallised": false, "strongest_bragg_peak_of_the_cations": 0.258, "barriers_ev": {"electrons": 1.496, "holes": 1.572}, "r2scan_gap_at_one_k_point_ev": 1.791, "largest_force_left_ev_angstrom": 0.049, "structure_from_learned_potential": {"lattice_angstrom": [[9.228, 5.328, 0.0], [-9.228, 5.328, 0.0], [0.0, 0.0, 44.759]], "sites_fractional": [["Si", 0.0064, 0.5039, 0.6113], ["Si", 0.1751, 0.838, 0.6123], ["Si", 0.0032, 0.0071, 0.6126], ["Si", 0.17, 0.3431, 0.6124], ["Si", 0.3383, 0.6724, 0.6108], ["Si", 0.34, 0.1744, 0.6142], ["Si", 0.5029, 0.5095, 0.6125], ["Si", 0.6732, 0.8379, 0.6127], ["Si", 0.5008, 0.001, 0.6128], ["Si", 0.673, 0.3412, 0.6115], ["Si", 0.8398, 0.6718, 0.6132], ["Si", 0.8318, 0.1701, 0.6134], ["C", 0.1706, 0.6701, 0.5977], ["C", 0.3375, 0.0067, 0.5985], ["C", 0.1722, 0.1746, 0.5997], ["C", 0.3357, 0.505, 0.5976], ["C", 0.5048, 0.8374, 0.5982], ["C", 0.5043, 0.3408, 0.5994], ["C", 0.6725, 0.6709, 0.5985], ["C", 0.8363, 0.0055, 0.5986], ["C", 0.6663, 0.1698, 0.5988], ["C", 0.8402, 0.5055, 0.598], ["C", 0.0057, 0.8394, 0.5995], ["C", 0.001, 0.3356, 0.5983], ["Si", 0.1671, 0.6671, 0.5556], ["Si", 0.334, 0.0016, 0.5563], ["Si", 0.1678, 0.1681, 0.5566], ["Si", 0.3336, 0.5006, 0.5557], ["Si", 0.5009, 0.8341, 0.556], ["Si", 0.5004, 0.3344, 0.5565], ["Si", 0.6678, 0.6673, 0.5563], ["Si", 0.8337, 0.0009, 0.5563], ["Si", 0.6663, 0.1668, 0.5563], ["Si", 0.8345, 0.5009, 0.5558], ["Si", 0.0008, 0.8344, 0.5565], ["Si", 0.9999, 0.3333, 0.556], ["C", 0.1667, 0.5, 0.5421], ["C", 0.3333, 0.8333, 0.5421], ["C", 0.1667, 1.0, 0.5421], ["C", 0.3333, 0.3333, 0.5421], ["C", 0.5, 0.6667, 0.5421], ["C", 0.5, 0.1667, 0.5421], ["C", 0.6667, 0.5, 0.5421], ["C", 0.8333, 0.8333, 0.5421], ["C", 0.6667, 1.0, 0.5421], ["C", 0.8333, 0.3333, 0.5421], ["C", 0.0, 0.6667, 0.5421], ["C", 0.0, 0.1667, 0.5421], ["Si", 0.1667, 0.5, 0.4998], ["Si", 0.3333, 0.8333, 0.4998], ["Si", 0.1667, 1.0, 0.4998], ["Si", 0.3333, 0.3333, 0.4998], ["Si", 0.5, 0.6667, 0.4998], ["Si", 0.5, 0.1667, 0.4998], ["Si", 0.6667, 0.5, 0.4998], ["Si", 0.8333, 0.8333, 0.4998], ["Si", 0.6667, 1.0, 0.4998], ["Si", 0.8333, 0.3333, 0.4998], ["Si", 0.0, 0.6667, 0.4998], ["Si", 0.0, 0.1667, 0.4998], ["C", 0.1667, 0.6667, 0.4857], ["C", 0.3333, 0.0, 0.4857], ["C", 0.1667, 0.1667, 0.4857], ["C", 0.3333, 0.5, 0.4857], ["C", 0.5, 0.8333, 0.4857], ["C", 0.5, 0.3333, 0.4857], ["C", 0.6667, 0.6667, 0.4857], ["C", 0.8333, 0.0, 0.4857], ["C", 0.6667, 0.1667, 0.4857], ["C", 0.8333, 0.5, 0.4857], ["C", 0.0, 0.8333, 0.4857], ["C", 0.0, 0.3333, 0.4857], ["Si", 0.1667, 0.6667, 0.4435], ["Si", 0.3333, 0.0, 0.4435], ["Si", 0.1667, 0.1667, 0.4435], ["Si", 0.3333, 0.5, 0.4435], ["Si", 0.5, 0.8333, 0.4435], ["Si", 0.5, 0.3333, 0.4435], ["Si", 0.6667, 0.6667, 0.4435], ["Si", 0.8333, 0.0, 0.4435], ["Si", 0.6667, 0.1667, 0.4435], ["Si", 0.8333, 0.5, 0.4435], ["Si", 0.0, 0.8333, 0.4435], ["Si", 0.0, 0.3333, 0.4435], ["C", 1.0, 0.5, 0.4296], ["C", 0.1667, 0.8333, 0.4296], ["C", 0.0, 0.0, 0.4296], ["C", 0.1667, 0.3333, 0.4296], ["C", 0.3333, 0.6667, 0.4296], ["C", 0.3333, 0.1667, 0.4296], ["C", 0.5, 0.5, 0.4296], ["C", 0.6667, 0.8333, 0.4296], ["C", 0.5, 1.0, 0.4296], ["C", 0.6667, 0.3333, 0.4296], ["C", 0.8333, 0.6667, 0.4296], ["C", 0.8333, 0.1667, 0.4296], ["Si", 1.0, 0.5, 0.3873], ["Si", 0.1667, 0.8333, 0.3873], ["Si", 0.0, 0.0, 0.3873], ["Si", 0.1667, 0.3333, 0.3873], ["Si", 0.3333, 0.6667, 0.3873], ["Si", 0.3333, 0.1667, 0.3873], ["Si", 0.5, 0.5, 0.3873], ["Si", 0.6667, 0.8333, 0.3873], ["Si", 0.5, 1.0, 0.3873], ["Si", 0.6667, 0.3333, 0.3873], ["Si", 0.8333, 0.6667, 0.3873], ["Si", 0.8333, 0.1667, 0.3873], ["C", 0.1667, 0.6667, 0.3732], ["C", 0.3333, 0.0, 0.3732], ["C", 0.1667, 0.1667, 0.3732], ["C", 0.3333, 0.5, 0.3732], ["C", 0.5, 0.8333, 0.3732], ["C", 0.5, 0.3333, 0.3732], ["C", 0.6667, 0.6667, 0.3732], ["C", 0.8333, 0.0, 0.3732], ["C", 0.6667, 0.1667, 0.3732], ["C", 0.8333, 0.5, 0.3732], ["C", 0.0, 0.8333, 0.3732], ["C", 0.0, 0.3333, 0.3732], ["H", 0.1667, 0.6667, 0.3493], ["H", 0.3333, 0.0, 0.3493], ["H", 0.1667, 0.1667, 0.3493], ["H", 0.3333, 0.5, 0.3493], ["H", 0.5, 0.8333, 0.3493], ["H", 0.5, 0.3333, 0.3493], ["H", 0.6667, 0.6667, 0.3493], ["H", 0.8333, 0.0, 0.3493], ["H", 0.6667, 0.1667, 0.3493], ["H", 0.8333, 0.5, 0.3493], ["H", 0.0, 0.8333, 0.3493], ["H", 0.0, 0.3333, 0.3493], ["Si", 0.9962, 0.5008, 0.0079], ["Si", 0.1619, 0.8371, 0.9995], ["Si", 0.9959, 0.0031, 0.9997], ["Si", 0.1673, 0.3373, 0.9966], ["Si", 0.3296, 0.6692, 0.0019], ["Si", 0.3303, 0.1714, 0.9981], ["Si", 0.4985, 0.5094, 0.0006], ["Si", 0.6686, 0.8392, 0.0013], ["Si", 0.4985, 0.0039, 0.9983], ["Si", 0.661, 0.3329, 0.0001], ["Si", 0.8313, 0.6697, 0.9986], ["Si", 0.8284, 0.1623, 0.9989], ["C", 0.1632, 0.6693, 0.0145], ["C", 0.3314, 0.0036, 0.0129], ["C", 0.1641, 0.1704, 0.0128], ["C", 0.3294, 0.5017, 0.0141], ["C", 0.4989, 0.8364, 0.014], ["C", 0.497, 0.3387, 0.0133], ["C", 0.6667, 0.671, 0.0142], ["C", 0.8319, 0.0026, 0.0149], ["C", 0.6657, 0.1683, 0.0136], ["C", 0.8296, 0.5014, 0.0139], ["C", 0.9965, 0.8359, 0.0137], ["C", 0.9977, 0.3328, 0.0122], ["Si", 0.1667, 0.6678, 0.0573], ["Si", 0.3331, 0.0013, 0.0555], ["Si", 0.1667, 0.1675, 0.0555], ["Si", 0.3327, 0.4995, 0.0563], ["Si", 0.5003, 0.8343, 0.0563], ["Si", 0.4988, 0.3338, 0.0559], ["Si", 0.6669, 0.6677, 0.0564], ["Si", 0.8328, 0.0001, 0.0567], ["Si", 0.666, 0.1662, 0.0559], ["Si", 0.8321, 0.5003, 0.057], ["Si", 0.9995, 0.8345, 0.0559], ["Si", 0.9997, 0.3321, 0.0564], ["C", 0.1667, 0.5, 0.0702], ["C", 0.3333, 0.8333, 0.0702], ["C", 0.1667, 1.0, 0.0702], ["C", 0.3333, 0.3333, 0.0702], ["C", 0.5, 0.6667, 0.0702], ["C", 0.5, 0.1667, 0.0702], ["C", 0.6667, 0.5, 0.0702], ["C", 0.8333, 0.8333, 0.0702], ["C", 0.6667, 1.0, 0.0702], ["C", 0.8333, 0.3333, 0.0702], ["C", 0.0, 0.6667, 0.0702], ["C", 0.0, 0.1667, 0.0702], ["Si", 0.1667, 0.5, 0.1125], ["Si", 0.3333, 0.8333, 0.1125], ["Si", 0.1667, 1.0, 0.1125], ["Si", 0.3333, 0.3333, 0.1125], ["Si", 0.5, 0.6667, 0.1125], ["Si", 0.5, 0.1667, 0.1125], ["Si", 0.6667, 0.5, 0.1125], ["Si", 0.8333, 0.8333, 0.1125], ["Si", 0.6667, 1.0, 0.1125], ["Si", 0.8333, 0.3333, 0.1125], ["Si", 0.0, 0.6667, 0.1125], ["Si", 0.0, 0.1667, 0.1125], ["C", 0.1667, 0.6667, 0.1266], ["C", 0.3333, 0.0, 0.1266], ["C", 0.1667, 0.1667, 0.1266], ["C", 0.3333, 0.5, 0.1266], ["C", 0.5, 0.8333, 0.1266], ["C", 0.5, 0.3333, 0.1266], ["C", 0.6667, 0.6667, 0.1266], ["C", 0.8333, 0.0, 0.1266], ["C", 0.6667, 0.1667, 0.1266], ["C", 0.8333, 0.5, 0.1266], ["C", 0.0, 0.8333, 0.1266], ["C", 0.0, 0.3333, 0.1266], ["Si", 0.1667, 0.6667, 0.1688], ["Si", 0.3333, 0.0, 0.1688], ["Si", 0.1667, 0.1667, 0.1688], ["Si", 0.3333, 0.5, 0.1688], ["Si", 0.5, 0.8333, 0.1688], ["Si", 0.5, 0.3333, 0.1688], ["Si", 0.6667, 0.6667, 0.1688], ["Si", 0.8333, 0.0, 0.1688], ["Si", 0.6667, 0.1667, 0.1688], ["Si", 0.8333, 0.5, 0.1688], ["Si", 0.0, 0.8333, 0.1688], ["Si", 0.0, 0.3333, 0.1688], ["C", 1.0, 0.5, 0.1827], ["C", 0.1667, 0.8333, 0.1827], ["C", 0.0, 0.0, 0.1827], ["C", 0.1667, 0.3333, 0.1827], ["C", 0.3333, 0.6667, 0.1827], ["C", 0.3333, 0.1667, 0.1827], ["C", 0.5, 0.5, 0.1827], ["C", 0.6667, 0.8333, 0.1827], ["C", 0.5, 1.0, 0.1827], ["C", 0.6667, 0.3333, 0.1827], ["C", 0.8333, 0.6667, 0.1827], ["C", 0.8333, 0.1667, 0.1827], ["Si", 1.0, 0.5, 0.225], ["Si", 0.1667, 0.8333, 0.225], ["Si", 0.0, 0.0, 0.225], ["Si", 0.1667, 0.3333, 0.225], ["Si", 0.3333, 0.6667, 0.225], ["Si", 0.3333, 0.1667, 0.225], ["Si", 0.5, 0.5, 0.225], ["Si", 0.6667, 0.8333, 0.225], ["Si", 0.5, 1.0, 0.225], ["Si", 0.6667, 0.3333, 0.225], ["Si", 0.8333, 0.6667, 0.225], ["Si", 0.8333, 0.1667, 0.225], ["C", 0.1667, 0.6667, 0.2391], ["C", 0.3333, 0.0, 0.2391], ["C", 0.1667, 0.1667, 0.2391], ["C", 0.3333, 0.5, 0.2391], ["C", 0.5, 0.8333, 0.2391], ["C", 0.5, 0.3333, 0.2391], ["C", 0.6667, 0.6667, 0.2391], ["C", 0.8333, 0.0, 0.2391], ["C", 0.6667, 0.1667, 0.2391], ["C", 0.8333, 0.5, 0.2391], ["C", 0.0, 0.8333, 0.2391], ["C", 0.0, 0.3333, 0.2391], ["H", 0.1667, 0.6667, 0.263], ["H", 0.3333, 0.0, 0.263], ["H", 0.1667, 0.1667, 0.263], ["H", 0.3333, 0.5, 0.263], ["H", 0.5, 0.8333, 0.263], ["H", 0.5, 0.3333, 0.263], ["H", 0.6667, 0.6667, 0.263], ["H", 0.8333, 0.0, 0.263], ["H", 0.6667, 0.1667, 0.263], ["H", 0.8333, 0.5, 0.263], ["H", 0.0, 0.8333, 0.263], ["H", 0.0, 0.3333, 0.263], ["O", 0.4998, 0.54, 0.9633], ["O", 0.1319, 0.6732, 0.9091], ["O", 0.8273, 0.1746, 0.6496], ["Y", 0.1458, 0.1155, 0.925], ["O", 0.9244, 0.0223, 0.7907], ["O", 0.5976, 0.8296, 0.8638], ["O", 0.3305, 0.1857, 0.9617], ["Y", 0.8702, 0.3449, 0.7375], ["O", 0.3968, 0.5769, 0.7605], ["O", 0.7495, 0.0482, 0.9072], ["O", 0.7002, 0.1388, 0.8509], ["O", 0.3471, 0.9791, 0.6989], ["Y", 0.15, 0.971, 0.6787], ["O", 0.4544, 0.7347, 0.9158], ["O", 0.1537, 0.8234, 0.9638], ["O", 0.481, 0.2808, 0.7117], ["O", 0.8513, 0.6595, 0.6496], ["O", 0.0124, 0.5069, 0.6498], ["O", 0.4897, 0.5263, 0.6486], ["Y", 0.217, 0.9815, 0.8119], ["O", 0.9775, 0.003, 0.9634], ["Y", 0.0938, 0.7193, 0.8592], ["Al", 0.4632, 0.6685, 0.8803], ["O", 0.6735, 0.8294, 0.6488], ["O", 0.3478, 0.7998, 0.7488], ["Y", 0.1486, 0.4778, 0.9193], ["Al", 0.4401, 0.8577, 0.7836], ["O", 0.5197, 0.5358, 0.8837], ["O", 0.4457, 0.2594, 0.781], ["Al", 0.497, 0.6973, 0.95], ["Al", 0.038, 0.157, 0.8161], ["O", 0.187, 0.948, 0.909], ["Y", 0.9247, 0.2372, 0.87], ["O", 0.6559, 0.36, 0.9065], ["Al", 0.5461, 0.695, 0.6721], ["O", 0.278, 0.55, 0.8737], ["Y", 0.9963, 0.1827, 0.6774], ["O", 0.0545, 0.6014, 0.8144], ["Al", 0.8186, 0.9835, 0.9381], ["O", 0.8367, 0.4817, 0.703], ["O", 0.8934, 0.6129, 0.7618], ["Y", 0.6165, 0.2214, 0.8134], ["Y", 0.0339, 0.0585, 0.7458], ["O", 0.5029, 0.0065, 0.9622], ["Y", 0.296, 0.3525, 0.8623], ["O", 0.8941, 0.1496, 0.7213], ["Y", 0.3769, 0.3727, 0.6885], ["O", 0.35, 0.2256, 0.898], ["O", 0.3506, 0.1834, 0.6512], ["Y", 0.4142, 0.1061, 0.7455], ["O", 0.9431, 0.0632, 0.8495], ["O", 0.8245, 0.1392, 0.9627], ["O", 0.11, 0.5264, 0.7491], ["Al", 0.4841, 0.6293, 0.7965], ["O", 0.1677, 0.3674, 0.6496], ["O", 0.7431, 0.4646, 0.8221], ["O", 0.013, 0.8396, 0.8329], ["Y", 0.6564, 0.9534, 0.7259], ["Al", 0.755, 0.8776, 0.7827], ["Al", 0.3847, 0.0962, 0.8769], ["O", 0.5805, 0.6052, 0.7011], ["O", 0.7913, 0.8567, 0.7445], ["Al", 0.6178, 0.995, 0.877], ["O", 0.636, 0.1473, 0.7253], ["O", 0.2017, 0.6837, 0.6963], ["O", 0.2919, 0.9364, 0.8538], ["O", 0.3851, 0.4626, 0.8152], ["Y", 0.6691, 0.465, 0.8663], ["O", 0.168, 0.3465, 0.9605], ["Y", 0.1721, 0.496, 0.7963], ["O", 0.4903, 0.9883, 0.6494], ["Al", 0.2943, 0.611, 0.7324], ["O", 0.6244, 0.9287, 0.7746], ["O", 0.1556, 0.2655, 0.7762], ["O", 0.0075, 0.018, 0.6492], ["Y", 0.7099, 0.2159, 0.9293], ["Al", 0.3526, 0.8392, 0.6756], ["Y", 0.5556, 0.1797, 0.6808], ["O", 0.9954, 0.8262, 0.7114], ["O", 0.4962, 0.0386, 0.8973], ["Al", 0.3214, 0.3045, 0.7935], ["O", 0.8764, 0.6671, 0.8805], ["Al", 0.185, 0.5418, 0.671], ["O", 0.4344, 0.0127, 0.7927], ["Y", 0.5025, 0.3694, 0.9331], ["O", 0.197, 0.8364, 0.6483], ["O", 0.8992, 0.9151, 0.9115], ["Y", 0.9731, 0.7523, 0.9254], ["Y", 0.7776, 0.6555, 0.7244], ["O", 0.1793, 0.9686, 0.7608], ["O", 0.3808, 0.7122, 0.8081], ["O", 0.2155, 0.1775, 0.8238], ["Y", 0.3252, 0.8663, 0.9289], ["O", 0.694, 0.3587, 0.6484], ["O", 0.8276, 0.3396, 0.7835], ["Y", 0.1147, 0.7464, 0.7389], ["O", 0.1233, 0.2741, 0.8967], ["O", 0.1616, 0.1582, 0.7033], ["Al", 0.8827, 0.5234, 0.7961], ["O", 0.668, 0.8405, 0.963], ["O", 0.251, 0.4802, 0.7015], ["Al", 0.8536, 0.5095, 0.6649], ["O", 0.4925, 0.8052, 0.6938], ["O", 0.669, 0.7257, 0.8051], ["O", 0.3323, 0.6751, 0.9653], ["O", 0.0703, 0.3272, 0.8306], ["O", 0.3349, 0.6735, 0.6482], ["O", 0.4865, 0.2397, 0.8498], ["Y", 0.8383, 0.8431, 0.8589], ["O", 0.8255, 0.6582, 0.9631], ["O", 0.653, 0.3317, 0.9643], ["O", 0.9241, 0.3623, 0.9092]]}, "structure_after_r2scan": {"lattice_angstrom": [[9.228, 5.328, 0.0], [-9.228, 5.328, 0.0], [0.0, 0.0, 44.759]], "sites_fractional": [["Si", 0.005, 0.4984, 0.6106], ["Si", 0.1738, 0.8325, 0.6116], ["Si", 0.002, 0.0007, 0.6127], ["Si", 0.1682, 0.337, 0.6121], ["Si", 0.336, 0.6665, 0.6102], ["Si", 0.3386, 0.1684, 0.6142], ["Si", 0.5007, 0.5032, 0.6122], ["Si", 0.6717, 0.8318, 0.6129], ["Si", 0.499, 0.9948, 0.6124], ["Si", 0.6707, 0.3352, 0.6114], ["Si", 0.8379, 0.6653, 0.6134], ["Si", 0.8315, 0.1652, 0.6136], ["C", 0.169, 0.6653, 0.5972], ["C", 0.3364, 0.002, 0.5981], ["C", 0.1706, 0.1691, 0.5997], ["C", 0.3341, 0.4998, 0.5974], ["C", 0.5037, 0.8321, 0.5981], ["C", 0.5027, 0.3356, 0.5993], ["C", 0.6711, 0.6656, 0.5985], ["C", 0.8353, 0.0004, 0.5989], ["C", 0.6656, 0.1649, 0.5989], ["C", 0.8381, 0.5001, 0.5979], ["C", 0.0038, 0.8337, 0.5994], ["C", 0.9998, 0.3306, 0.598], ["Si", 0.1668, 0.6663, 0.5554], ["Si", 0.3339, 0.0009, 0.5562], ["Si", 0.1676, 0.1672, 0.5567], ["Si", 0.3332, 0.4997, 0.5556], ["Si", 0.5008, 0.8332, 0.556], ["Si", 0.5001, 0.3335, 0.5565], ["Si", 0.6677, 0.6664, 0.5564], ["Si", 0.8335, 0.0, 0.5565], ["Si", 0.6662, 0.1659, 0.5564], ["Si", 0.8342, 0.5001, 0.5558], ["Si", 0.0004, 0.8334, 0.5566], ["Si", 0.9996, 0.3323, 0.556], ["C", 0.1667, 0.5, 0.5421], ["C", 0.3333, 0.8333, 0.5421], ["C", 0.1667, 1.0, 0.5421], ["C", 0.3333, 0.3333, 0.5421], ["C", 0.5, 0.6667, 0.5421], ["C", 0.5, 0.1667, 0.5421], ["C", 0.6667, 0.5, 0.5421], ["C", 0.8333, 0.8333, 0.5421], ["C", 0.6667, 1.0, 0.5421], ["C", 0.8333, 0.3333, 0.5421], ["C", 0.0, 0.6667, 0.5421], ["C", 0.0, 0.1667, 0.5421], ["Si", 0.1667, 0.5, 0.4998], ["Si", 0.3333, 0.8333, 0.4998], ["Si", 0.1667, 1.0, 0.4998], ["Si", 0.3333, 0.3333, 0.4998], ["Si", 0.5, 0.6667, 0.4998], ["Si", 0.5, 0.1667, 0.4998], ["Si", 0.6667, 0.5, 0.4998], ["Si", 0.8333, 0.8333, 0.4998], ["Si", 0.6667, 1.0, 0.4998], ["Si", 0.8333, 0.3333, 0.4998], ["Si", 0.0, 0.6667, 0.4998], ["Si", 0.0, 0.1667, 0.4998], ["C", 0.1667, 0.6667, 0.4857], ["C", 0.3333, 0.0, 0.4857], ["C", 0.1667, 0.1667, 0.4857], ["C", 0.3333, 0.5, 0.4857], ["C", 0.5, 0.8333, 0.4857], ["C", 0.5, 0.3333, 0.4857], ["C", 0.6667, 0.6667, 0.4857], ["C", 0.8333, 0.0, 0.4857], ["C", 0.6667, 0.1667, 0.4857], ["C", 0.8333, 0.5, 0.4857], ["C", 0.0, 0.8333, 0.4857], ["C", 0.0, 0.3333, 0.4857], ["Si", 0.1667, 0.6667, 0.4435], ["Si", 0.3333, 0.0, 0.4435], ["Si", 0.1667, 0.1667, 0.4435], ["Si", 0.3333, 0.5, 0.4435], ["Si", 0.5, 0.8333, 0.4435], ["Si", 0.5, 0.3333, 0.4435], ["Si", 0.6667, 0.6667, 0.4435], ["Si", 0.8333, 0.0, 0.4435], ["Si", 0.6667, 0.1667, 0.4435], ["Si", 0.8333, 0.5, 0.4435], ["Si", 0.0, 0.8333, 0.4435], ["Si", 0.0, 0.3333, 0.4435], ["C", 1.0, 0.5, 0.4296], ["C", 0.1667, 0.8333, 0.4296], ["C", 0.0, 0.0, 0.4296], ["C", 0.1667, 0.3333, 0.4296], ["C", 0.3333, 0.6667, 0.4296], ["C", 0.3333, 0.1667, 0.4296], ["C", 0.5, 0.5, 0.4296], ["C", 0.6667, 0.8333, 0.4296], ["C", 0.5, 1.0, 0.4296], ["C", 0.6667, 0.3333, 0.4296], ["C", 0.8333, 0.6667, 0.4296], ["C", 0.8333, 0.1667, 0.4296], ["Si", 1.0, 0.5, 0.3873], ["Si", 0.1667, 0.8333, 0.3873], ["Si", 0.0, 0.0, 0.3873], ["Si", 0.1667, 0.3333, 0.3873], ["Si", 0.3333, 0.6667, 0.3873], ["Si", 0.3333, 0.1667, 0.3873], ["Si", 0.5, 0.5, 0.3873], ["Si", 0.6667, 0.8333, 0.3873], ["Si", 0.5, 1.0, 0.3873], ["Si", 0.6667, 0.3333, 0.3873], ["Si", 0.8333, 0.6667, 0.3873], ["Si", 0.8333, 0.1667, 0.3873], ["C", 0.1667, 0.6667, 0.3732], ["C", 0.3333, 0.0, 0.3732], ["C", 0.1667, 0.1667, 0.3732], ["C", 0.3333, 0.5, 0.3732], ["C", 0.5, 0.8333, 0.3732], ["C", 0.5, 0.3333, 0.3732], ["C", 0.6667, 0.6667, 0.3732], ["C", 0.8333, 0.0, 0.3732], ["C", 0.6667, 0.1667, 0.3732], ["C", 0.8333, 0.5, 0.3732], ["C", 0.0, 0.8333, 0.3732], ["C", 0.0, 0.3333, 0.3732], ["H", 0.1667, 0.6667, 0.3493], ["H", 0.3333, 0.0, 0.3493], ["H", 0.1667, 0.1667, 0.3493], ["H", 0.3333, 0.5, 0.3493], ["H", 0.5, 0.8333, 0.3493], ["H", 0.5, 0.3333, 0.3493], ["H", 0.6667, 0.6667, 0.3493], ["H", 0.8333, 0.0, 0.3493], ["H", 0.6667, 0.1667, 0.3493], ["H", 0.8333, 0.5, 0.3493], ["H", 0.0, 0.8333, 0.3493], ["H", 0.0, 0.3333, 0.3493], ["Si", 0.9957, 0.4979, 0.0077], ["Si", 0.1605, 0.8348, 0.9986], ["Si", 0.996, 0.0021, 0.0005], ["Si", 0.166, 0.3362, 0.9973], ["Si", 0.331, 0.6668, 0.002], ["Si", 0.3286, 0.1671, 0.9983], ["Si", 0.498, 0.5034, 0.0005], ["Si", 0.6672, 0.8344, 0.0016], ["Si", 0.4967, 0.9994, 0.998], ["Si", 0.6608, 0.3283, 0.9994], ["Si", 0.8312, 0.6662, 0.9984], ["Si", 0.8268, 0.1582, 0.9989], ["C", 0.1632, 0.6673, 0.014], ["C", 0.3302, 0.9999, 0.0127], ["C", 0.1643, 0.169, 0.0133], ["C", 0.3303, 0.4997, 0.0144], ["C", 0.4989, 0.8343, 0.0143], ["C", 0.4968, 0.3345, 0.0132], ["C", 0.666, 0.6668, 0.0141], ["C", 0.8304, 0.9988, 0.0153], ["C", 0.664, 0.1643, 0.0135], ["C", 0.8287, 0.498, 0.0138], ["C", 0.9962, 0.8336, 0.0136], ["C", 0.9957, 0.3297, 0.0127], ["Si", 0.1665, 0.6675, 0.057], ["Si", 0.3327, 0.0005, 0.0553], ["Si", 0.167, 0.1674, 0.0555], ["Si", 0.3331, 0.4992, 0.0562], ["Si", 0.5006, 0.8341, 0.0562], ["Si", 0.4988, 0.333, 0.0557], ["Si", 0.6669, 0.667, 0.0562], ["Si", 0.8322, 0.9994, 0.0566], ["Si", 0.6656, 0.1654, 0.0556], ["Si", 0.832, 0.4995, 0.0568], ["Si", 0.9994, 0.8339, 0.0557], ["Si", 0.999, 0.3317, 0.0564], ["C", 0.1667, 0.5, 0.0702], ["C", 0.3333, 0.8333, 0.0702], ["C", 0.1667, 1.0, 0.0702], ["C", 0.3333, 0.3333, 0.0702], ["C", 0.5, 0.6667, 0.0702], ["C", 0.5, 0.1667, 0.0702], ["C", 0.6667, 0.5, 0.0702], ["C", 0.8333, 0.8333, 0.0702], ["C", 0.6667, 1.0, 0.0702], ["C", 0.8333, 0.3333, 0.0702], ["C", 0.0, 0.6667, 0.0702], ["C", 0.0, 0.1667, 0.0702], ["Si", 0.1667, 0.5, 0.1125], ["Si", 0.3333, 0.8333, 0.1125], ["Si", 0.1667, 1.0, 0.1125], ["Si", 0.3333, 0.3333, 0.1125], ["Si", 0.5, 0.6667, 0.1125], ["Si", 0.5, 0.1667, 0.1125], ["Si", 0.6667, 0.5, 0.1125], ["Si", 0.8333, 0.8333, 0.1125], ["Si", 0.6667, 1.0, 0.1125], ["Si", 0.8333, 0.3333, 0.1125], ["Si", 0.0, 0.6667, 0.1125], ["Si", 0.0, 0.1667, 0.1125], ["C", 0.1667, 0.6667, 0.1266], ["C", 0.3333, 0.0, 0.1266], ["C", 0.1667, 0.1667, 0.1266], ["C", 0.3333, 0.5, 0.1266], ["C", 0.5, 0.8333, 0.1266], ["C", 0.5, 0.3333, 0.1266], ["C", 0.6667, 0.6667, 0.1266], ["C", 0.8333, 0.0, 0.1266], ["C", 0.6667, 0.1667, 0.1266], ["C", 0.8333, 0.5, 0.1266], ["C", 0.0, 0.8333, 0.1266], ["C", 0.0, 0.3333, 0.1266], ["Si", 0.1667, 0.6667, 0.1688], ["Si", 0.3333, 0.0, 0.1688], ["Si", 0.1667, 0.1667, 0.1688], ["Si", 0.3333, 0.5, 0.1688], ["Si", 0.5, 0.8333, 0.1688], ["Si", 0.5, 0.3333, 0.1688], ["Si", 0.6667, 0.6667, 0.1688], ["Si", 0.8333, 0.0, 0.1688], ["Si", 0.6667, 0.1667, 0.1688], ["Si", 0.8333, 0.5, 0.1688], ["Si", 0.0, 0.8333, 0.1688], ["Si", 0.0, 0.3333, 0.1688], ["C", 1.0, 0.5, 0.1827], ["C", 0.1667, 0.8333, 0.1827], ["C", 0.0, 0.0, 0.1827], ["C", 0.1667, 0.3333, 0.1827], ["C", 0.3333, 0.6667, 0.1827], ["C", 0.3333, 0.1667, 0.1827], ["C", 0.5, 0.5, 0.1827], ["C", 0.6667, 0.8333, 0.1827], ["C", 0.5, 1.0, 0.1827], ["C", 0.6667, 0.3333, 0.1827], ["C", 0.8333, 0.6667, 0.1827], ["C", 0.8333, 0.1667, 0.1827], ["Si", 1.0, 0.5, 0.225], ["Si", 0.1667, 0.8333, 0.225], ["Si", 0.0, 0.0, 0.225], ["Si", 0.1667, 0.3333, 0.225], ["Si", 0.3333, 0.6667, 0.225], ["Si", 0.3333, 0.1667, 0.225], ["Si", 0.5, 0.5, 0.225], ["Si", 0.6667, 0.8333, 0.225], ["Si", 0.5, 1.0, 0.225], ["Si", 0.6667, 0.3333, 0.225], ["Si", 0.8333, 0.6667, 0.225], ["Si", 0.8333, 0.1667, 0.225], ["C", 0.1667, 0.6667, 0.2391], ["C", 0.3333, 0.0, 0.2391], ["C", 0.1667, 0.1667, 0.2391], ["C", 0.3333, 0.5, 0.2391], ["C", 0.5, 0.8333, 0.2391], ["C", 0.5, 0.3333, 0.2391], ["C", 0.6667, 0.6667, 0.2391], ["C", 0.8333, 0.0, 0.2391], ["C", 0.6667, 0.1667, 0.2391], ["C", 0.8333, 0.5, 0.2391], ["C", 0.0, 0.8333, 0.2391], ["C", 0.0, 0.3333, 0.2391], ["H", 0.1667, 0.6667, 0.263], ["H", 0.3333, 0.0, 0.263], ["H", 0.1667, 0.1667, 0.263], ["H", 0.3333, 0.5, 0.263], ["H", 0.5, 0.8333, 0.263], ["H", 0.5, 0.3333, 0.263], ["H", 0.6667, 0.6667, 0.263], ["H", 0.8333, 0.0, 0.263], ["H", 0.6667, 0.1667, 0.263], ["H", 0.8333, 0.5, 0.263], ["H", 0.0, 0.8333, 0.263], ["H", 0.0, 0.3333, 0.263], ["O", 0.4982, 0.5262, 0.9632], ["O", 0.1179, 0.6399, 0.91], ["O", 0.8302, 0.1679, 0.65], ["Y", 0.1432, 0.0762, 0.9253], ["O", 0.9151, 0.9773, 0.7918], ["O", 0.5896, 0.786, 0.8634], ["O", 0.3251, 0.1761, 0.9619], ["Y", 0.8619, 0.3169, 0.7376], ["O", 0.3901, 0.5224, 0.7614], ["O", 0.7403, 0.0119, 0.9081], ["O", 0.6917, 0.0886, 0.8507], ["O", 0.3451, 0.9628, 0.6985], ["Y", 0.1432, 0.9491, 0.6792], ["O", 0.4501, 0.708, 0.9152], ["O", 0.1514, 0.8245, 0.9626], ["O", 0.4859, 0.2672, 0.7117], ["O", 0.8493, 0.6485, 0.6497], ["O", 0.0101, 0.4969, 0.6487], ["O", 0.4861, 0.5152, 0.6485], ["Y", 0.2224, 0.9489, 0.8106], ["O", 0.9805, 0.0091, 0.9647], ["Y", 0.0856, 0.6805, 0.858], ["Al", 0.4543, 0.6295, 0.881], ["O", 0.6732, 0.819, 0.6488], ["O", 0.3379, 0.7486, 0.7481], ["Y", 0.1298, 0.4399, 0.9183], ["Al", 0.4334, 0.8172, 0.7821], ["O", 0.5048, 0.4935, 0.886], ["O", 0.4375, 0.2211, 0.7822], ["Al", 0.497, 0.6827, 0.9499], ["Al", 0.0332, 0.1137, 0.8168], ["O", 0.1925, 0.9194, 0.9043], ["Y", 0.9113, 0.1808, 0.8716], ["O", 0.6498, 0.3345, 0.9067], ["Al", 0.5448, 0.6814, 0.6715], ["O", 0.2685, 0.5139, 0.8741], ["Y", 0.9982, 0.1703, 0.6777], ["O", 0.0416, 0.5515, 0.8152], ["Al", 0.8222, 0.967, 0.9395], ["O", 0.8364, 0.4592, 0.702], ["O", 0.8844, 0.5662, 0.7609], ["Y", 0.6108, 0.1757, 0.8143], ["Y", 0.0297, 0.0247, 0.7458], ["O", 0.4966, 0.9957, 0.9617], ["Y", 0.2805, 0.3113, 0.8637], ["O", 0.8912, 0.1222, 0.7213], ["Y", 0.3773, 0.3542, 0.6879], ["O", 0.3461, 0.1929, 0.8978], ["O", 0.3496, 0.174, 0.6512], ["Y", 0.4134, 0.0839, 0.7445], ["O", 0.9415, 0.014, 0.8501], ["O", 0.8202, 0.131, 0.9629], ["O", 0.103, 0.4835, 0.7499], ["Al", 0.4756, 0.5867, 0.797], ["O", 0.165, 0.3569, 0.6494], ["O", 0.7326, 0.4225, 0.822], ["O", 0.011, 0.7926, 0.8276], ["Y", 0.6571, 0.9286, 0.7244], ["Al", 0.7467, 0.8408, 0.7808], ["Al", 0.3642, 0.0463, 0.8775], ["O", 0.5797, 0.5924, 0.7009], ["O", 0.7895, 0.8266, 0.7434], ["Al", 0.6067, 0.9491, 0.8778], ["O", 0.6327, 0.121, 0.7245], ["O", 0.1883, 0.6682, 0.6938], ["O", 0.2855, 0.8902, 0.8518], ["O", 0.3812, 0.4245, 0.8174], ["Y", 0.6509, 0.4213, 0.8655], ["O", 0.165, 0.352, 0.9616], ["Y", 0.1591, 0.45, 0.7982], ["O", 0.4877, 0.9777, 0.6488], ["Al", 0.2872, 0.563, 0.7357], ["O", 0.6168, 0.8897, 0.7728], ["O", 0.1462, 0.2235, 0.7786], ["O", 0.0081, 0.0074, 0.6495], ["Y", 0.6924, 0.1821, 0.9291], ["Al", 0.3483, 0.8232, 0.6746], ["Y", 0.5591, 0.1645, 0.6803], ["O", 0.9905, 0.7989, 0.7118], ["O", 0.4867, 0.9979, 0.897], ["Al", 0.3154, 0.2668, 0.7953], ["O", 0.8625, 0.6368, 0.8775], ["Al", 0.1824, 0.5289, 0.6703], ["O", 0.4316, 0.9747, 0.7904], ["Y", 0.4959, 0.3513, 0.9321], ["O", 0.1964, 0.8287, 0.6474], ["O", 0.9084, 0.8954, 0.9156], ["Y", 0.9597, 0.7202, 0.923], ["Y", 0.771, 0.6228, 0.724], ["O", 0.1785, 0.936, 0.7595], ["O", 0.3738, 0.6717, 0.8067], ["O", 0.211, 0.1372, 0.8251], ["Y", 0.3173, 0.8337, 0.9293], ["O", 0.6904, 0.349, 0.6483], ["O", 0.8192, 0.2974, 0.7837], ["Y", 0.1097, 0.7108, 0.7375], ["O", 0.1135, 0.2349, 0.8989], ["O", 0.1606, 0.1386, 0.704], ["Al", 0.8728, 0.4807, 0.7962], ["O", 0.6659, 0.8296, 0.9634], ["O", 0.2508, 0.4658, 0.7007], ["Al", 0.853, 0.4973, 0.6642], ["O", 0.4907, 0.7931, 0.6921], ["O", 0.664, 0.6892, 0.804], ["O", 0.3395, 0.675, 0.9656], ["O", 0.0627, 0.2809, 0.8327], ["O", 0.3303, 0.663, 0.6476], ["O", 0.4771, 0.1902, 0.85], ["Y", 0.8259, 0.7905, 0.8482], ["O", 0.8267, 0.6505, 0.9629], ["O", 0.6521, 0.3203, 0.9636], ["O", 0.908, 0.3224, 0.9067]]}, "definitions": "The barrier for holes is the channel's valence edge less the insulator's, and that for electrons is the insulator's conduction edge less the channel's. By our own rule, the glass's valence edge passes over one filled level for every 20 anions, which in oxides usually puts it 0.2 to 0.7 eV under the highest, and with nitrogen can put it further. Its conduction edge passes over up to as many empty levels that are spread over fewer than ten atoms.", "run_times": ["r²SCAN and HSE06 on the channel's crystal (8 atoms): 8 s on 16 vCPUs (Intel Xeon).", "melt, quench and vibrations of the glass with PET-MAD, 6 runs (105 atoms): 1,989 to 2,184 s each on 4 vCPUs (AMD EPYC).", "r²SCAN relaxation of the glass in the DFT code, 6 runs (105 atoms): 94 to 702 s each on 16 vCPUs (AMD EPYC, Intel Xeon).", "levels of the glass in the DFT code, once with HSE06 and twice with dielectric-dependent PBE0, 6 runs (105 atoms): 182 to 399 s each on 16 vCPUs (AMD EPYC, Intel Xeon).", "melt and quench of the insulator on the channel with PET-MAD, 10 runs (280 atoms): 709 to 1,714 s each on 16 vCPUs (AMD EPYC, Intel Xeon).", "r²SCAN relaxation of the stack in the DFT code, 10 runs (376 atoms): 167 to 367 s each on 16 vCPUs (AMD EPYC)."]}